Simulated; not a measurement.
{"formula": "Y2Ru3Ga4", "space_group": "Fmmm", "property": "magnetic moments under pressure", "method": {"name": "r²SCAN, from cells of slightly less and more volume with the shape and atoms relaxed, at 0 K", "program": "dft", "known_error": "In our tests of r²SCAN on three strongly magnetic metals, the net moment's fall with pressure was within 12% of the measured one in two of them, but three times too small in YFe₂, and in 29 crystals whose d ln m/d ln V was 1 or more, another meta-GGA found no magnetic order in half, and typically differed by a factor of two in the rest."}, "notes": ["The remaining notes are on the crystal's structure and ground state.", "r²SCAN can give a metal moments that are too large, or that the real one lacks, and can choose the wrong order."], "caution": "The crystal's structure or ground state is in some doubt; see the notes after the results.", "structure": {"cell": {"a": 5.351, "b": 9.403, "c": 12.848}, "sites": [["Y", "8i", 0, 0, 0.3729], ["Ru", "4a", 0, 0, 0], ["Ru", "8e", 0.25, 0.25, 0], ["Ga", "16m", 0, 0.1728, 0.1633]], "relaxed_in": "r²SCAN", "starting_structure": "a calculated one from the Alexandria database"}, "values": {"log_moment_slope_with_log_volume": 1.64, "hydrostatic_bulk_modulus_GPa": 113}, "ground_state": {"method": "r²SCAN", "program": "dft", "energy_above_hull_meV_per_atom": 114, "magnetic_order": "antiferromagnetic", "kind_of_order_is_decided_in_this_method": false}, "notes_on_the_results": {"notes": ["With 2% less and more volume (steps of 0.02 in ln V), and the shape and atoms relaxed, in the same magnetic order, the pressure changes by +2.37 and −2.15 GPa, which is a bulk modulus of 113 GPa. Each 1% of volume changes a by 0.38%, b by 0.29% and c by 0.33%.", "The integral of the spin density's size, which is 0.37 μB per atom, changes by −3.40% when squeezed and by +3.14% when stretched, so d ln m/d ln V is 1.64.", "The remaining notes are on the crystal's structure and ground state.", "The magnetic order is undecided, since the lowest states are too close to rank with confidence.", "The ground state leaves out spin–orbit coupling, which is strong on Ru, and can change or remove the moments, and with them the order and any gap."]}, "run_times": {"this_property": ["r²SCAN relaxation in a fixed cell, 6 runs (18 atoms, 288 k-points, spin-polarised): from 46 s (3 steps) to 73 s (4 steps) on 16 vCPUs (Intel Xeon), summing to 6.0 min."]}}